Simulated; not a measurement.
{"formula": "AgSc5S8", "space_group": "F-43m", "property": "band gap", "method": {"name": "HSE06, without phonons or spin–orbit coupling, but for the values that name the coupling", "program": "dft", "known_error": "In our tests on 80 compounds of Cu or Ag, HSE06 missed the measured gap by 0.35 eV on average, and was usually too narrow."}, "values": {"band_gap_eV": 2.41, "gap_type": "direct", "valence_top_at": "Γ", "conduction_bottom_at": "Γ", "least_direct_gap_eV": 2.41, "band_gap_with_spin_orbit_eV": 2.4}, "structure": {"cell": {"a": 10.731}, "sites": [["Ag", "4a", 0, 0, 0], ["Sc", "4c", 0.25, 0.25, 0.25], ["Sc", "16e", 0.6299, 0.6299, 0.6299], ["S", "16e", 0.3828, 0.3828, 0.3828], ["S", "16e", 0.8654, 0.8654, 0.8654]], "relaxed_in": "r²SCAN", "starting_structure": "a calculated one from the Alexandria database"}, "ground_state": {"method": "r²SCAN", "program": "dft", "energy_above_hull_meV_per_atom": 31, "band_gap_eV": 1.7, "magnetic_order": "none"}, "notes_on_the_results": {"notes": ["The gap with spin–orbit coupling is HSE06's, less the 0.01 eV that the coupling takes from the gap in r²SCAN on this structure."]}, "run_times": {"this_property": ["HSE06 single point with band energies (14 atoms, 3×3×3 k-mesh, bands at 3 k-points): 29 s on 16 vCPUs (AMD EPYC).", "r²SCAN+SOC single point with band energies (14 atoms, 3×3×3 k-mesh, with a search for the band edges over many further k-points): 24 s on 16 vCPUs (AMD EPYC).", "Together these used 14 vCPU-minutes.", "Of these, the runs added for a study of the band edges with spin–orbit coupling (methods run: r²SCAN+SOC) used 6.4 vCPU-minutes.", "A calculation may also rest on runs that weren't added for it."]}}